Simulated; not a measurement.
{"formula": "K2Ca(CO3)2", "space_group": "R-3m", "property": "the elastic constants, and the bulk, shear and Young's moduli", "method": {"name": "small strains, starting from the crystal as relaxed in r²SCAN+D3", "program": "our DFT code", "run_in": "r²SCAN+D3", "as_run": ["Our DFT code strained the relaxed crystal, in r²SCAN+D3."], "by_quantity": ["bulk modulus: r²SCAN+D3, Hill's mean"], "in_general": "The cell is strained slightly along each independent direction, its atoms are relaxed, and the elastic constants are read from the stresses, in the ground state's own method and magnetic order. The moduli are Hill's means for a dense polycrystal at 0 K. They say how a perfect crystal gives at first, and nothing of when it yields or breaks. Our DFT code, VASP or ABINIT gives the forces and stresses, and our own scripts fit the constants to them. Outside our DFT code they also relax the atoms, and they correct VASP's stress for its cutoff."}, "notes": ["Our DFT code strained the relaxed crystal, in r²SCAN+D3."], "caution": "Some of these results are doubtful; see the notes after them.", "structure": {"cell": {"a": 5.368, "c": 17.787}, "sites": [["K", "6c", 0, 0, 0.2088], ["Ca", "3a", 0, 0, 0], ["C", "6c", 0, 0, 0.4129], ["O", "18h", 0.1384, 0.8616, 0.5866]], "relaxed_in": "r²SCAN+D3", "starting_structure": "a measured one from the Crystallography Open Database"}, "values": {"bulk_modulus_in_GPa": 56, "shear_modulus_in_GPa": 24, "Young's_modulus_in_GPa": 63}, "notes_on_the_results": {"notes": ["Elastic constants in GPa (atoms relaxed under strains of about 1%, x along a and y in the plane of a and b): C₁₁ = 136, C₁₂ = 44.4, C₁₃ = 35.6, C₃₃ = 56.8, C₄₄ = 12.9, C₁₄ = −4.5.", "A polycrystal, by Hill's mean: bulk modulus 56.5 GPa, shear modulus 24.1 GPa, Young's modulus 63.2 GPa, Poisson's ratio 0.31. The crystal is so anisotropic that the mean is only a rough guide, since Reuss's and Voigt's bounds put the shear modulus between 19.7 and 28.5 GPa."]}, "run_times": {"this_calculation": ["Our DFT code, r²SCAN+D3 relaxation in a fixed cell for the elastic constants, 4 runs (11 atoms, 196 k-points, 6 steps): 7 to 8 s each on 16 vCPUs (AMD EPYC), summing to 30 s.", "Our DFT code, r²SCAN+D3 relaxation in a fixed cell for the elastic constants (11 atoms, 196 k-points, 3 steps): 5 s on 4 vCPUs (AMD EPYC).", "Together these used 8.3 vCPU-minutes."]}}